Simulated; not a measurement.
{"formula": "CuAl2O4", "space_group": "Fd-3m", "property": "relaxed structure and ground state", "method": {"name": "LDA", "program": "dft", "in_general": "The crystal is relaxed with density functional theory in a plane-wave PAW code, using LDA, the local density approximation, with spin. DFT starts from a learned potential's guess (PET-MAD or PET-OMat) where that lies near the starting structure, and from the starting structure too where the guess goes far. A few collinear magnetic orders are tried wherever a moment survives, and the relaxation keeps the starting symmetry unless such an order lowers it. All this is at 0 K, for perfectly ordered crystals, without zero-point energy, spin–orbit coupling, a Hubbard U or long-range dispersion forces.", "caveats": ["The ground state's runs didn't search the filling of the open d or f shell, so a state of lower energy, perhaps with a gap, may have been missed.", "Its PAW files were made for PBE, and in tests two programs' LDA formation energies typically differed by 0.01 eV per atom, and by 0.02 in oxides.", "It is calculated as a normal spinel, with all the Cu on the tetrahedral sites. Real samples are partly inverted."]}, "values": {"volume_Å3_per_atom": 9.12, "density_g_per_cm3": 4.72, "formation_energy_eV_per_atom": -2.591, "band_gap_eV": 0.0, "magnetic_order": "ferromagnetic", "net_spin_moment_μB_per_formula_unit": 1.0, "largest_atomic_spin_moment_μB": 0.61}, "structure": {"origin_choice": 2, "cell": {"a": 7.992}, "sites": [["Cu", "8a", 0.125, 0.125, 0.125], ["Al", "16d", 0.5, 0.5, 0.5], ["O", "32e", 0.2639, 0.2639, 0.2639]], "relaxed_in": "LDA", "starting_structure": "a calculated one from the Materials Project", "before_relaxation": {"space_group": "Fd-3m", "origin_choice": 2, "cell": {"a": 8.062}, "sites": [["Cu", "8a", 0.125, 0.125, 0.125], ["Al", "16d", 0.5, 0.5, 0.5], ["O", "32e", 0.2645, 0.2645, 0.2645]]}}, "notes_on_the_results": {"notes": ["Relaxed CuAl₂O₄: space group Fd-3m, 14 atoms in the primitive cell, 9.12 Å³ per atom, 4.72 g/cm³", "Neighbours: Cu has 4 O at 1.92 Å [CuO₄ tetrahedron]. Al has 6 O at 1.89 Å [AlO₆ octahedron, angles 83 to 97°]. O has 3 Al at 1.89 Å and 1 Cu at 1.92 Å. The shortest Al–Al distance is 2.83 Å, Cu–Al 3.31 Å and Cu–Cu 3.46 Å.", "Formation energy: −2.591 eV per atom, from fcc Cu (space group Fm-3m), fcc Al (space group Fm-3m) and O₂ molecules.", "Magnetism: ferromagnetic, with a net moment of 1.00 μB per formula unit (μ₀M = 0.183 T). The moments within atomic spheres, whose radii are about 0.4 of each atom's shortest bond and so grow with it, are Cu 0.61, O 0.08 μB.", "This is the lowest state found from 15 collinear starts. On the structure relaxed from parallel spins, rougher runs with fewer k-points give the states these energies in meV per Cu, by the share of Cu–Cu pairs that are opposed: parallel, 0; all at 3.46 Å and all at 6.63 Å, +14.3; 1/4 at 3.46 Å and 7/12 at 6.63 Å, +20; 1/4 at 3.46 Å and 3/4 at 6.63 Å, +25. With the full k-points, and relaxed only where that promised a gain, the best other state lies 15.6 meV per Cu higher. The list leaves out further states, from +33 up.", "Band gap (LDA): none, so it is a metal. The density of states at the Fermi level, averaged over about 0.1 eV, is 0.66 per eV per atom. Its spin polarisation is 98%, in favour of the minority spin. It is a half-metal: the majority spin has a gap of 3.81 eV, with the Fermi level 0.11 eV above the gap's lower edge."]}, "run_times": {"this_calculation": ["LDA single point, 19 runs: from 3 s (14 atoms, 5×5×5 k-mesh, spin-polarised, light settings) to 26 s (14 atoms, 9×9×9 k-mesh, spin-polarised) on 4 vCPUs, summing to 3.1 min.", "LDA single point (56 atoms, 64 k-points, spin-polarised, light settings): 14 s on 16 vCPUs (AMD EPYC).", "LDA relaxation (14 atoms, 7×7×7 k-mesh, spin-polarised, 5 steps): 4 s on 16 vCPUs (AMD EPYC).", "LDA single point with band energies (14 atoms, 9×9×9 k-mesh, bands at 72 k-points, spin-polarised): 6 s on 16 vCPUs (AMD EPYC).", "LDA single point with band energies (14 atoms, 9×9×9 k-mesh, bands at 9 k-points, spin-polarised): 19 s on 4 vCPUs (Intel Xeon).", "Together these used 20 vCPU-minutes."]}}